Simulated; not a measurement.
{"material": "RhAs on Cd₂SeTe(001)", "family": "metallic compounds on III–V and II–VI semiconductors", "design": {"semiconductor": "Cd2SeTe", "face": "(001)", "contact": "RhAs"}, "name": "RhAs on Cd₂SeTe(001)", "semiconductor": "Cd2SeTe", "semiconductor_face": "(001)", "contact": "RhAs", "contact_structure": "relaxed from COD 9017395", "contact_space_group": "Pnma", "spin": "none, so any magnetic order is left out", "terminating_element": null, "segregated_element": null, "method": "Periodic cells of alternating semiconductor and contact, each with two interfaces and its own orientation of the contact, which takes the strain. The learned potential PET-MAD chose each cell's endings and arrangement. Our DFT code then relaxed all but the semiconductor's middle in r²SCAN (PAW, 480 eV). A barrier joins r²SCAN's Fermi level to the bulk's HSE06 band edges through the electrostatic potential in that middle, with spin–orbit coupling in the valence edge. It and the interface energy are means of the cell's two interfaces. The interface energy is against the bulk semiconductor and the strained contact, whose strain energy is the learned potential's, at the chemical potentials given, which are in the middle of any range that is left free, and against the pure element for any added atoms. That with no reservoir has each cell at the potentials that favour it least, of those that the two crystals allow with the difference between the two mixed elements held as given. A relaxation has settled once its forces are under 0.12 eV/Å and the next step promises under 0.03 eV, or once they are under 0.35 eV/Å and two steps have gained under 0.03 eV.", "check_against_measurements": {"summary": "This method failed its comparison with measurements on such contacts. Against 47 published barriers of cleanly laid contacts on III–V crystals, nearly all pure metals and two on an antimony-covered face, it was 0.30 eV off (root mean square), and 0.19 eV too low on average. The difference between two contacts on one crystal was 0.22 eV off, which is worse than the 0.17 eV of predicting none, though the difference between two semiconductors under one metal did beat that. These compounds, the ordered alloys and interface energies are unchecked. So these values are this method's, and aren't known to be a real contact's.", "properties": {}}, "notes": ["arsenic's chemical potential is against its layers as r²SCAN relaxed them, which lie much further apart than in grey arsenic", "every interface is clean and at 0 K; the search lets the outer 3 to 4 Å of each crystal mix, which for a reactive metal can take up most or all of the contact, as that may be only 11 Å thick", "the search is short and can miss the lowest arrangement, and the barriers have no image lowering or band bending", "the k-mesh is shifted to leave out the zone's centre, so states at a band's very edge aren't sampled; a negative barrier means that the Fermi level lies in the band, and its size is rough", "VASP supplied the band edges' small steps from the k-mesh to the true extrema, and the spin–orbit shift", "the two mixed elements' chemical potentials differ as the energies of formation of CdSe and CdTe do, or as nearly as the contact allows", "Cd₂SeTe is an ordered crystal, which stands for the alloy with equal parts", "a parent compound's calculated gap is 0.2 to 0.4 eV too narrow, so this crystal's is probably narrower than the real alloy's", "the comparison with measurements above has no II–VI crystal; in a separate one, electron barriers on ZnS, ZnTe and CdTe were nearly 0.4 eV too low"], "caution": "Some of these results are doubtful; see the notes after them.", "electron_barrier_eV": 0.05, "hole_barrier_eV": 1.05, "hse06_band_gap_eV": 1.1, "interface_energy_J_per_m2": 0.9, "interface_energy_with_no_reservoir_J_per_m2": 1.03, "values_are": "means over the cells", "cells_without_a_result": 0, "barrier_standard_error_eV": 0.08, "barrier_standard_error_is": "from the 0.14 eV by which such a contact's cells usually scatter", "chemical_potentials_against_the_elements_eV": {"Cd": -0.55, "Se": -0.95, "Te": -0.55, "Rh": -0.52, "As": -0.52}, "cells": [{"contact_face": "(110)", "contact_strains_percent": [4.5, -5.4], "area_angstrom2": 40.5, "formula": "As16Cd18Rh16Se8Te10", "electron_barrier_eV": -0.05, "hole_barrier_eV": 1.15, "interface_energy_J_per_m2": 0.83, "rough_electron_barriers_at_the_semiconductors_upper_and_lower_faces_from_the_field_in_its_middle_eV": [0.01, -0.11], "k_mesh": [4, 4, 1], "largest_force_eV_per_angstrom": 0.064, "relaxation_settled": true, "thickest_mixed_layer_angstrom": 0.0, "contact_atoms": 32, "contact_atoms_over_3.6_angstrom_from_the_semiconductors": 19, "structure_from_the_learned_potential": {"lattice_angstrom": [[4.5, 4.501, 0.0], [-4.5, 4.501, 0.0], [2.426, -1.33, 41.2]], "species": ["As", "Rh", "Rh", "As", "As", "Rh", "Rh", "As", "As", "Cd", "Cd", "Te", "Te", "Cd", "Cd", "Se", "Se", "Cd", "Cd", "Te", "Te", "Cd", "Cd", "Se", "Se", "Cd", "Cd", "Te", "Te", "Cd", "Cd", "Se", "Se", "Cd", "Cd", "Te", "Te", "Cd", "Cd", "Se", "Se", "Cd", "Cd", "Te", "Te", "Rh", "Rh", "As", "As", "Rh", "Rh", "As", "As", "Rh", "Rh", "As", "As", "Rh", "Rh", "As", "As", "Rh", "Rh", "As", "As", "Rh", "Rh", "As"], "cartesian_positions_angstrom": [[0.726, 5.505, -17.36], [-1.632, 4.476, -16.729], [2.915, 4.451, -16.59], [-0.586, 2.393, -16.038], [-3.821, 4.286, -15.582], [1.593, 6.62, -15.389], [1.676, 2.073, -15.312], [-0.556, 5.451, -14.667], [1.802, 4.294, -14.316], [-2.197, 2.277, -12.803], [-2.167, 6.568, -12.586], [-0.012, 2.234, -11.026], [0.092, 6.777, -10.951], [-0.0, 4.495, -9.298], [-0.023, 0.021, -9.248], [2.231, 4.498, -7.805], [-2.247, 4.504, -7.82], [-2.25, 6.751, -6.324], [2.25, 6.751, -6.324], [0.0, 6.751, -4.631], [0.0, 2.25, -4.631], [0.0, 0.0, -2.94], [0.0, 4.501, -2.94], [2.25, 4.501, -1.47], [-2.25, 4.501, -1.47], [-2.25, 6.751, 0.0], [2.25, 6.751, 0.0], [0.0, 6.751, 1.693], [0.0, 2.25, 1.693], [0.0, 0.0, 3.384], [0.0, 4.501, 3.384], [2.25, 4.501, 4.854], [-2.25, 4.501, 4.854], [-2.25, 6.751, 6.324], [2.25, 6.751, 6.324], [-0.002, 6.746, 8.014], [0.002, 2.252, 8.043], [4.459, 4.479, 9.7], [0.074, 4.522, 9.711], [-2.243, 4.44, 11.183], [2.265, 4.478, 11.236], [1.949, 2.043, 12.744], [-2.178, 2.287, 12.786], [0.498, 4.85, 14.304], [-0.683, 8.235, 14.482], [1.488, 7.089, 15.368], [1.494, 2.608, 15.372], [-2.04, 4.872, 15.757], [-0.79, 2.191, 16.187], [-4.204, 4.635, 16.899], [0.215, 4.602, 16.955], [2.416, 3.543, 17.451], [0.568, 6.846, 17.789], [2.711, 5.75, 18.388], [-1.829, 5.793, 18.398], [-0.724, 3.586, 18.973], [0.473, 0.938, 19.309], [-2.924, 3.282, 19.922], [1.54, 3.342, 19.944], [-0.812, 6.691, 20.492], [1.86, 5.544, 20.89], [4.003, 4.419, 21.423], [-0.532, 4.44, 21.471], [0.572, 2.279, 22.028], [-2.742, 4.13, 22.451], [-1.62, 1.974, 23.03], [-1.668, 6.468, 22.969], [0.511, 5.432, 23.591]]}, "structure_relaxed_in_r2scan": {"lattice_angstrom": [[4.5, 4.501, 0.0], [-4.5, 4.501, 0.0], [2.484, -1.298, 41.16]], "species": ["As", "Rh", "Rh", "As", "As", "Rh", "Rh", "As", "As", "Cd", "Cd", "Te", "Te", "Cd", "Cd", "Se", "Se", "Cd", "Cd", "Te", "Te", "Cd", "Cd", "Se", "Se", "Cd", "Cd", "Te", "Te", "Cd", "Cd", "Se", "Se", "Cd", "Cd", "Te", "Te", "Cd", "Cd", "Se", "Se", "Cd", "Cd", "Te", "Te", "Rh", "Rh", "As", "As", "Rh", "Rh", "As", "As", "Rh", "Rh", "As", "As", "Rh", "Rh", "As", "As", "Rh", "Rh", "As", "As", "Rh", "Rh", "As"], "cartesian_positions_angstrom": [[0.686, 5.442, -17.329], [-1.681, 4.428, -16.716], [2.926, 4.423, -16.553], [-0.581, 2.326, -16.026], [-3.835, 4.278, -15.378], [1.602, 6.605, -15.406], [1.71, 2.078, -15.276], [-0.608, 5.373, -14.614], [1.759, 4.3, -14.29], [-2.136, 2.406, -12.863], [-2.155, 6.598, -12.548], [-0.006, 2.234, -11.0], [0.138, 6.797, -10.955], [0.007, 4.512, -9.301], [-0.022, 0.012, -9.23], [2.233, 4.499, -7.788], [-2.237, 4.507, -7.805], [-2.25, 6.751, -6.324], [2.25, 6.751, -6.324], [0.0, 6.751, -4.631], [0.0, 2.25, -4.631], [0.0, 0.0, -2.94], [0.0, 4.501, -2.94], [2.25, 4.501, -1.47], [-2.25, 4.501, -1.47], [-2.25, 6.751, 0.0], [2.25, 6.751, 0.0], [0.0, 6.751, 1.693], [0.0, 2.25, 1.693], [0.0, 0.0, 3.384], [0.0, 4.501, 3.384], [2.25, 4.501, 4.854], [-2.25, 4.501, 4.854], [-2.25, 6.751, 6.324], [2.25, 6.751, 6.324], [-0.006, 6.757, 8.001], [0.002, 2.262, 8.032], [4.451, 4.488, 9.703], [0.068, 4.536, 9.716], [-2.254, 4.447, 11.163], [2.26, 4.522, 11.212], [1.86, 2.019, 12.77], [-2.209, 2.319, 12.81], [0.493, 4.833, 14.266], [-0.683, 8.149, 14.441], [1.483, 7.079, 15.437], [1.468, 2.597, 15.397], [-2.05, 4.858, 15.721], [-0.784, 2.178, 16.116], [-4.232, 4.673, 16.932], [0.189, 4.62, 16.915], [2.423, 3.574, 17.441], [0.573, 6.851, 17.794], [2.715, 5.755, 18.439], [-1.795, 5.816, 18.398], [-0.708, 3.594, 18.96], [0.503, 0.937, 19.289], [-2.894, 3.29, 19.951], [1.555, 3.326, 19.93], [-0.786, 6.677, 20.485], [1.881, 5.537, 20.883], [4.011, 4.404, 21.409], [-0.52, 4.41, 21.461], [0.572, 2.254, 22.016], [-2.72, 4.099, 22.446], [-1.588, 1.944, 23.054], [-1.673, 6.486, 22.878], [0.531, 5.438, 23.59]]}}, {"contact_face": "(001)", "contact_strains_percent": [4.6, -5.5], "area_angstrom2": 101.3, "formula": "As39Cd44Rh41Se20Te25", "electron_barrier_eV": 0.17, "hole_barrier_eV": 0.93, "interface_energy_J_per_m2": 0.91, "rough_electron_barriers_at_the_semiconductors_upper_and_lower_faces_from_the_field_in_its_middle_eV": [0.08, 0.26], "k_mesh": [4, 2, 1], "largest_force_eV_per_angstrom": 0.108, "relaxation_settled": true, "thickest_mixed_layer_angstrom": 0.1, "contact_atoms": 80, "contact_atoms_over_3.6_angstrom_from_the_semiconductors": 50, "structure_from_the_learned_potential": {"lattice_angstrom": [[4.5, 4.501, 0.0], [-13.501, 9.002, 0.0], [-7.372, 1.335, 40.938]], "species": ["As", "As", "As", "As", "As", "As", "As", "As", "As", "As", "Rh", "Rh", "Rh", "Rh", "Rh", "Rh", "Rh", "Rh", "Rh", "Rh", "As", "As", "As", "As", "As", "Cd", "Cd", "Cd", "Rh", "Cd", "Te", "Te", "Te", "Te", "Te", "Cd", "Cd", "Cd", "Cd", "Cd", "Se", "Se", "Se", "Se", "Se", "Cd", "Cd", "Cd", "Cd", "Cd", "Te", "Te", "Te", "Te", "Te", "Cd", "Cd", "Cd", "Cd", "Cd", "Se", "Se", "Se", "Se", "Se", "Cd", "Cd", "Cd", "Cd", "Cd", "Te", "Te", "Te", "Te", "Te", "Cd", "Cd", "Cd", "Cd", "Cd", "Se", "Se", "Se", "Se", "Se", "Cd", "Cd", "Cd", "Cd", "Cd", "Te", "Te", "Te", "Te", "Te", "Cd", "Cd", "Cd", "Cd", "Cd", "Se", "Se", "Se", "Se", "Se", "Cd", "Cd", "Cd", "Cd", "Cd", "Te", "Te", "Te", "Te", "Te", "As", "As", "As", "As", "Rh", "Rh", "Rh", "Rh", "Rh", "Rh", "Rh", "Rh", "Rh", "Rh", "As", "As", "As", "As", "As", "As", "As", "As", "As", "As", "Rh", "Rh", "Rh", "Rh", "Rh", "Rh", "Rh", "Rh", "Rh", "Rh", "As", "As", "As", "As", "As", "As", "As", "As", "As", "As", "Rh", "Rh", "Rh", "Rh", "Rh", "Rh", "Rh", "Rh", "Rh", "Rh"], "cartesian_positions_angstrom": [[-5.738, 6.943, -17.178], [-2.106, 5.986, -17.117], [-9.33, 7.825, -17.126], [1.47, 5.156, -17.087], [-12.913, 8.738, -17.077], [-6.958, 10.574, -15.988], [-4.346, 4.352, -15.951], [-3.458, 9.732, -15.988], [-10.532, 11.498, -15.956], [-0.685, 3.365, -15.869], [-9.101, 9.44, -15.417], [-5.488, 8.539, -15.424], [-1.881, 7.602, -15.358], [0.832, 1.313, -15.299], [-2.766, 2.217, -15.225], [-5.95, 5.896, -14.941], [1.456, 4.02, -14.901], [-8.422, 12.127, -14.895], [-9.451, 6.808, -14.877], [-2.278, 4.943, -14.835], [-3.931, 7.002, -14.128], [-0.348, 6.161, -14.031], [-1.155, 0.745, -13.95], [-11.001, 8.908, -13.948], [-7.44, 8.194, -13.966], [1.987, 2.36, -12.693], [-6.787, 10.652, -12.644], [-2.409, 3.353, -12.566], [-2.16, 6.865, -12.582], [-6.448, 5.132, -12.317], [-8.878, 6.548, -11.143], [-9.101, 11.234, -11.103], [-4.308, 6.674, -10.907], [-0.203, 2.384, -10.928], [-0.076, 6.911, -10.869], [-9.042, 8.893, -9.447], [0.014, -0.005, -9.37], [-4.595, 8.968, -9.26], [0.092, 4.586, -9.245], [-4.466, 4.566, -9.058], [-11.248, 8.986, -7.873], [-6.806, 4.512, -7.777], [-6.845, 8.985, -7.84], [2.315, 4.506, -7.795], [-2.169, 4.506, -7.743], [-6.75, 11.252, -6.324], [-2.25, 6.751, -6.324], [-6.75, 6.751, -6.324], [-11.251, 11.252, -6.324], [-2.25, 2.25, -6.324], [-9.0, 6.751, -4.631], [0.0, 6.751, -4.631], [-4.5, 6.751, -4.631], [-9.0, 11.252, -4.631], [0.0, 2.25, -4.631], [-9.0, 9.002, -2.94], [-4.5, 4.501, -2.94], [-4.5, 9.002, -2.94], [0.0, 0.0, -2.94], [0.0, 4.501, -2.94], [-11.251, 9.002, -1.47], [-6.75, 4.501, -1.47], [-6.75, 9.002, -1.47], [2.25, 4.501, -1.47], [-2.25, 4.501, -1.47], [-6.75, 11.252, 0.0], [-2.25, 6.751, 0.0], [-6.75, 6.751, 0.0], [-11.251, 11.252, 0.0], [-2.25, 2.25, 0.0], [-9.0, 6.751, 1.693], [0.0, 6.751, 1.693], [-4.5, 6.751, 1.693], [-9.0, 11.252, 1.693], [0.0, 2.25, 1.693], [-9.0, 9.002, 3.384], [-4.5, 4.501, 3.384], [-4.5, 9.002, 3.384], [0.0, 0.0, 3.384], [0.0, 4.501, 3.384], [-11.251, 9.002, 4.854], [-6.75, 4.501, 4.854], [-6.75, 9.002, 4.854], [2.25, 4.501, 4.854], [-2.25, 4.501, 4.854], [-6.75, 11.252, 6.324], [-2.25, 6.751, 6.324], [-6.75, 6.751, 6.324], [-11.251, 11.252, 6.324], [-2.25, 2.25, 6.324], [-8.998, 6.802, 8.01], [0.001, 6.635, 8.028], [-4.5, 6.663, 8.001], [-9.007, 11.352, 8.032], [-0.006, 2.284, 8.06], [-4.489, 8.973, 9.554], [-4.322, 4.383, 9.659], [-9.053, 9.088, 9.655], [4.418, 4.575, 9.785], [-0.078, 4.462, 9.858], [-6.722, 9.041, 11.046], [-6.707, 4.398, 10.996], [-11.253, 9.036, 11.203], [-2.306, 4.515, 11.371], [2.204, 4.571, 11.354], [-6.762, 6.68, 12.277], [-6.621, 11.167, 12.625], [2.347, 2.219, 12.674], [-2.282, 7.121, 12.914], [-2.553, 2.319, 12.899], [-8.79, 7.067, 14.132], [-8.862, 12.05, 14.2], [-4.679, 6.519, 14.198], [-0.372, 5.602, 14.34], [0.906, 1.939, 15.35], [-1.949, 8.399, 15.578], [-5.389, 8.808, 15.651], [-2.681, 3.005, 15.548], [-8.985, 9.597, 15.658], [-8.082, 5.827, 16.435], [-4.401, 5.016, 16.392], [-0.681, 4.128, 16.533], [2.968, 3.193, 16.577], [-7.308, 11.288, 16.556], [-0.238, 6.848, 16.821], [-3.723, 7.658, 17.146], [-1.186, 1.503, 16.964], [-10.99, 9.484, 17.039], [-7.32, 8.496, 17.144], [-5.948, 6.485, 17.654], [-2.306, 5.631, 17.601], [1.399, 4.72, 17.598], [-9.632, 7.406, 17.61], [-8.609, 12.929, 17.679], [-3.593, 9.376, 18.762], [-4.464, 3.937, 18.659], [-10.766, 11.147, 18.762], [-0.867, 3.069, 18.748], [-7.211, 10.247, 18.753], [1.58, 6.321, 19.39], [0.677, 0.947, 19.463], [-1.934, 7.163, 19.445], [-5.569, 8.062, 19.514], [-9.24, 8.99, 19.425], [1.11, 3.633, 20.095], [-8.787, 11.712, 20.116], [-2.509, 4.506, 20.066], [-6.066, 5.367, 20.058], [-5.225, 10.796, 20.091], [-0.406, 5.707, 20.736], [3.153, 4.848, 20.734], [-3.982, 6.605, 20.742], [-7.638, 7.521, 20.732], [-11.229, 8.42, 20.76], [-2.76, 2.884, 21.822], [0.865, 1.971, 21.833], [-1.848, 8.284, 21.851], [-5.427, 9.151, 21.859], [-9.023, 10.047, 21.839], [-4.29, 5.016, 22.524], [-0.709, 4.104, 22.506], [-7.872, 5.9, 22.468], [-6.992, 11.279, 22.511], [2.884, 3.201, 22.485], [-0.262, 6.807, 23.137], [-1.152, 1.391, 23.11], [-3.84, 7.711, 23.206], [-7.428, 8.582, 23.189], [-11.025, 9.479, 23.139]]}, "structure_relaxed_in_r2scan": {"lattice_angstrom": [[4.5, 4.501, 0.0], [-13.501, 9.002, 0.0], [-7.373, 1.449, 40.957]], "species": ["As", "As", "As", "As", "As", "As", "As", "As", "As", "As", "Rh", "Rh", "Rh", "Rh", "Rh", "Rh", "Rh", "Rh", "Rh", "Rh", "As", "As", "As", "As", "As", "Cd", "Cd", "Cd", "Rh", "Cd", "Te", "Te", "Te", "Te", "Te", "Cd", "Cd", "Cd", "Cd", "Cd", "Se", "Se", "Se", "Se", "Se", "Cd", "Cd", "Cd", "Cd", "Cd", "Te", "Te", "Te", "Te", "Te", "Cd", "Cd", "Cd", "Cd", "Cd", "Se", "Se", "Se", "Se", "Se", "Cd", "Cd", "Cd", "Cd", "Cd", "Te", "Te", "Te", "Te", "Te", "Cd", "Cd", "Cd", "Cd", "Cd", "Se", "Se", "Se", "Se", "Se", "Cd", "Cd", "Cd", "Cd", "Cd", "Te", "Te", "Te", "Te", "Te", "Cd", "Cd", "Cd", "Cd", "Cd", "Se", "Se", "Se", "Se", "Se", "Cd", "Cd", "Cd", "Cd", "Cd", "Te", "Te", "Te", "Te", "Te", "As", "As", "As", "As", "Rh", "Rh", "Rh", "Rh", "Rh", "Rh", "Rh", "Rh", "Rh", "Rh", "As", "As", "As", "As", "As", "As", "As", "As", "As", "As", "Rh", "Rh", "Rh", "Rh", "Rh", "Rh", "Rh", "Rh", "Rh", "Rh", "As", "As", "As", "As", "As", "As", "As", "As", "As", "As", "Rh", "Rh", "Rh", "Rh", "Rh", "Rh", "Rh", "Rh", "Rh", "Rh"], "cartesian_positions_angstrom": [[-5.73, 6.794, -17.212], [-2.154, 5.872, -17.145], [-9.311, 7.697, -17.169], [1.42, 5.044, -17.119], [-12.929, 8.626, -17.1], [-6.919, 10.455, -16.027], [-4.345, 4.218, -15.896], [-3.405, 9.626, -16.041], [-10.465, 11.366, -15.93], [-0.676, 3.233, -15.795], [-9.088, 9.311, -15.463], [-5.52, 8.445, -15.489], [-1.998, 7.521, -15.4], [0.793, 1.207, -15.346], [-2.882, 2.135, -15.27], [-5.912, 5.817, -14.951], [1.547, 3.903, -14.958], [-8.304, 11.999, -14.927], [-9.39, 6.647, -14.956], [-2.227, 4.84, -14.868], [-3.998, 7.042, -14.099], [-0.465, 6.201, -14.01], [-1.211, 0.719, -13.976], [-10.985, 8.89, -13.967], [-7.415, 8.113, -13.984], [2.081, 2.349, -12.7], [-6.774, 10.69, -12.72], [-2.345, 3.189, -12.621], [-2.215, 7.025, -12.591], [-6.554, 5.268, -12.317], [-8.945, 6.589, -11.056], [-9.048, 11.248, -11.056], [-4.318, 6.749, -10.885], [-0.116, 2.425, -10.921], [-0.089, 6.984, -10.898], [-9.061, 8.932, -9.394], [0.018, 0.031, -9.349], [-4.595, 9.004, -9.193], [0.089, 4.661, -9.259], [-4.435, 4.62, -9.055], [-11.262, 8.999, -7.836], [-6.778, 4.518, -7.761], [-6.857, 8.99, -7.798], [2.31, 4.518, -7.796], [-2.144, 4.51, -7.734], [-6.75, 11.252, -6.324], [-2.25, 6.751, -6.324], [-6.75, 6.751, -6.324], [-11.251, 11.252, -6.324], [-2.25, 2.25, -6.324], [-9.0, 6.751, -4.631], [0.0, 6.751, -4.631], [-4.5, 6.751, -4.631], [-9.0, 11.252, -4.631], [0.0, 2.25, -4.631], [-9.0, 9.002, -2.94], [-4.5, 4.501, -2.94], [-4.5, 9.002, -2.94], [0.0, 0.0, -2.94], [0.0, 4.501, -2.94], [-11.251, 9.002, -1.47], [-6.75, 4.501, -1.47], [-6.75, 9.002, -1.47], [2.25, 4.501, -1.47], [-2.25, 4.501, -1.47], [-6.75, 11.252, 0.0], [-2.25, 6.751, 0.0], [-6.75, 6.751, 0.0], [-11.251, 11.252, 0.0], [-2.25, 2.25, 0.0], [-9.0, 6.751, 1.693], [0.0, 6.751, 1.693], [-4.5, 6.751, 1.693], [-9.0, 11.252, 1.693], [0.0, 2.25, 1.693], [-9.0, 9.002, 3.384], [-4.5, 4.501, 3.384], [-4.5, 9.002, 3.384], [0.0, 0.0, 3.384], [0.0, 4.501, 3.384], [-11.251, 9.002, 4.854], [-6.75, 4.501, 4.854], [-6.75, 9.002, 4.854], [2.25, 4.501, 4.854], [-2.25, 4.501, 4.854], [-6.75, 11.252, 6.324], [-2.25, 6.751, 6.324], [-6.75, 6.751, 6.324], [-11.251, 11.252, 6.324], [-2.25, 2.25, 6.324], [-8.997, 6.754, 8.002], [0.007, 6.604, 8.021], [-4.494, 6.62, 8.001], [-9.008, 11.29, 8.025], [0.0, 2.234, 8.045], [-4.478, 8.928, 9.568], [-4.262, 4.338, 9.685], [-9.061, 9.025, 9.666], [4.42, 4.515, 9.766], [-0.085, 4.41, 9.848], [-6.724, 9.005, 11.02], [-6.677, 4.368, 10.959], [-11.266, 8.942, 11.191], [-2.257, 4.439, 11.38], [2.216, 4.494, 11.323], [-6.671, 6.648, 12.248], [-6.593, 11.081, 12.659], [2.328, 2.146, 12.628], [-2.167, 7.418, 13.13], [-2.508, 2.254, 12.87], [-8.735, 7.05, 14.072], [-8.883, 11.937, 14.218], [-4.594, 6.478, 14.171], [-0.352, 5.622, 14.333], [0.944, 1.858, 15.328], [-2.006, 8.58, 15.626], [-5.417, 8.845, 15.615], [-2.636, 3.004, 15.513], [-8.975, 9.586, 15.674], [-8.14, 5.868, 16.439], [-4.399, 5.062, 16.458], [-0.788, 4.226, 16.566], [2.873, 3.251, 16.552], [-7.35, 11.299, 16.574], [-0.155, 6.855, 16.839], [-3.743, 7.746, 17.176], [-1.144, 1.559, 16.974], [-10.982, 9.494, 17.048], [-7.287, 8.528, 17.163], [-5.949, 6.531, 17.656], [-2.315, 5.76, 17.587], [1.354, 4.828, 17.526], [-9.65, 7.443, 17.623], [-8.663, 12.965, 17.639], [-3.598, 9.433, 18.798], [-4.453, 3.995, 18.688], [-10.78, 11.2, 18.728], [-0.875, 3.143, 18.753], [-7.214, 10.284, 18.763], [1.6, 6.352, 19.373], [0.662, 0.99, 19.426], [-1.912, 7.201, 19.464], [-5.571, 8.098, 19.542], [-9.258, 9.037, 19.441], [1.102, 3.669, 20.087], [-8.821, 11.763, 20.092], [-2.507, 4.54, 20.094], [-6.068, 5.41, 20.075], [-5.226, 10.841, 20.08], [-0.388, 5.748, 20.754], [3.158, 4.88, 20.713], [-3.976, 6.649, 20.766], [-7.645, 7.578, 20.74], [-11.255, 8.473, 20.735], [-2.767, 2.908, 21.836], [0.866, 1.983, 21.802], [-1.886, 8.332, 21.884], [-5.474, 9.205, 21.877], [-9.043, 10.082, 21.82], [-4.3, 5.07, 22.534], [-0.699, 4.131, 22.515], [-7.892, 5.961, 22.445], [-6.994, 11.311, 22.44], [2.906, 3.211, 22.441], [-0.29, 6.856, 23.144], [-1.146, 1.402, 23.078], [-3.915, 7.788, 23.229], [-7.488, 8.636, 23.208], [-11.034, 9.486, 23.119]]}}, {"contact_face": "(001)", "contact_strains_percent": [5.9, -6.7], "area_angstrom2": 81.0, "formula": "As44Cd37Rh48Se16Te20", "electron_barrier_eV": 0.03, "hole_barrier_eV": 1.07, "interface_energy_J_per_m2": 0.95, "k_mesh": [4, 2, 1], "largest_force_eV_per_angstrom": 0.078, "relaxation_settled": true, "thickest_mixed_layer_angstrom": 0.0, "contact_atoms": 92, "contact_atoms_over_3.6_angstrom_from_the_semiconductors": 68, "structure_from_the_learned_potential": {"lattice_angstrom": [[4.5, 4.501, 0.0], [-9.0, 9.002, 0.0], [-5.258, 3.051, 46.845]], "species": ["As", "As", "As", "As", "As", "As", "As", "As", "Rh", "Rh", "Rh", "Rh", "Rh", "Rh", "Rh", "Rh", "As", "As", "As", "As", "Cd", "Cd", "Cd", "Cd", "Te", "Te", "Te", "Te", "Cd", "Cd", "Cd", "Cd", "Se", "Se", "Se", "Se", "Cd", "Cd", "Cd", "Cd", "Te", "Te", "Te", "Te", "Cd", "Cd", "Cd", "Cd", "Se", "Se", "Se", "Se", "Cd", "Cd", "Cd", "Cd", "Te", "Te", "Te", "Te", "Cd", "Cd", "Cd", "Cd", "Se", "Se", "Se", "Se", "Cd", "Cd", "Cd", "Cd", "Te", "Te", "Te", "Te", "Cd", "Cd", "Cd", "Cd", "Se", "Se", "Se", "Se", "Cd", "Cd", "Cd", "Te", "Cd", "Te", "Cd", "Te", "Te", "Rh", "Rh", "Rh", "Rh", "Rh", "Rh", "Rh", "Rh", "As", "As", "As", "As", "As", "As", "As", "As", "Rh", "Rh", "Rh", "Rh", "Rh", "Rh", "Rh", "Rh", "As", "As", "As", "As", "As", "As", "As", "As", "Rh", "Rh", "Rh", "Rh", "Rh", "Rh", "Rh", "Rh", "As", "As", "As", "As", "As", "As", "As", "As", "Rh", "Rh", "Rh", "Rh", "Rh", "Rh", "Rh", "Rh", "As", "As", "As", "As", "As", "As", "As", "As", "Rh", "Rh", "Rh", "Rh", "Rh", "Rh", "Rh", "Rh"], "cartesian_positions_angstrom": [[-5.163, 5.82, -17.373], [0.381, 7.061, -17.343], [-6.372, 9.296, -17.452], [1.551, 3.551, -17.422], [-3.39, 11.592, -16.237], [-2.781, 8.258, -16.129], [-0.628, 1.471, -16.122], [-1.173, 4.862, -16.158], [-3.433, 5.95, -15.613], [-4.844, 9.685, -15.68], [-2.591, 2.936, -15.508], [3.308, 3.625, -15.7], [0.567, 3.305, -15.23], [-0.907, 7.124, -15.229], [-1.668, 10.103, -15.119], [-7.682, 9.356, -15.344], [-4.939, 7.637, -14.323], [1.762, 5.227, -14.321], [-6.37, 10.903, -14.103], [-4.173, 4.29, -13.998], [-0.199, -0.136, -13.077], [-2.444, 6.755, -12.922], [-2.245, 10.824, -12.521], [-2.378, 2.634, -12.369], [0.141, 2.284, -11.229], [-4.572, 11.303, -11.025], [-0.248, 6.686, -10.948], [-4.438, 6.68, -10.85], [0.009, 0.108, -9.336], [-4.523, 8.997, -9.264], [-0.008, 8.906, -9.207], [0.005, 4.402, -9.287], [-2.282, 9.011, -7.788], [-6.769, 9.027, -7.817], [2.261, 4.499, -7.838], [-2.234, 4.467, -7.794], [-2.25, 6.751, -6.324], [-2.25, 11.252, -6.324], [-6.75, 11.252, -6.324], [2.25, 6.751, -6.324], [0.0, 6.751, -4.631], [-4.5, 6.751, -4.631], [-4.5, 11.252, -4.631], [0.0, 2.25, -4.631], [0.0, 9.002, -2.94], [-4.5, 9.002, -2.94], [0.0, 0.0, -2.94], [0.0, 4.501, -2.94], [-2.25, 9.002, -1.47], [-6.75, 9.002, -1.47], [2.25, 4.501, -1.47], [-2.25, 4.501, -1.47], [-2.25, 6.751, 0.0], [-2.25, 11.252, 0.0], [-6.75, 11.252, 0.0], [2.25, 6.751, 0.0], [0.0, 6.751, 1.693], [-4.5, 6.751, 1.693], [-4.5, 11.252, 1.693], [0.0, 2.25, 1.693], [0.0, 9.002, 3.384], [-4.5, 9.002, 3.384], [0.0, 0.0, 3.384], [0.0, 4.501, 3.384], [-2.25, 9.002, 4.854], [-6.75, 9.002, 4.854], [2.25, 4.501, 4.854], [-2.25, 4.501, 4.854], [-2.25, 6.751, 6.324], [-2.25, 11.252, 6.324], [-6.75, 11.252, 6.324], [2.25, 6.751, 6.324], [-0.018, 6.8, 7.997], [-4.511, 6.689, 8.072], [-4.496, 11.248, 8.06], [0.023, 2.27, 7.982], [-0.057, 4.537, 9.62], [-8.904, 9.04, 9.683], [-4.516, 8.964, 9.73], [-4.433, 4.453, 9.824], [2.26, 4.945, 10.986], [-2.286, 8.806, 11.183], [-2.143, 4.101, 11.261], [-6.745, 9.137, 11.31], [2.255, 2.612, 11.989], [-2.286, 6.44, 12.311], [-2.053, 2.054, 13.234], [-4.793, 6.339, 13.684], [-3.062, 9.185, 13.793], [-4.423, 11.675, 13.741], [-6.768, 9.038, 14.15], [0.608, 3.524, 14.425], [-0.463, 7.138, 14.59], [1.663, 5.691, 15.698], [-6.231, 11.296, 15.732], [-4.003, 4.81, 15.801], [-4.954, 7.863, 15.86], [-1.061, 5.22, 16.317], [-2.285, 8.899, 16.388], [-3.476, 12.111, 16.353], [-0.131, 2.081, 16.432], [3.48, 4.411, 16.7], [-2.989, 6.694, 16.745], [-4.46, 9.978, 16.832], [-2.336, 3.27, 16.851], [-6.162, 7.809, 17.957], [-0.49, 9.02, 18.011], [1.7, 2.158, 17.962], [0.616, 5.506, 18.002], [-8.779, 9.276, 18.74], [-3.135, 10.437, 18.795], [-0.873, 3.665, 18.798], [-1.932, 7.053, 18.826], [1.964, 4.052, 19.473], [0.879, 7.472, 19.441], [-4.798, 6.412, 19.511], [-5.938, 9.722, 19.474], [-1.315, 1.64, 20.064], [-2.431, 5.054, 20.08], [-3.527, 8.425, 20.089], [-4.715, 11.787, 20.075], [-7.616, 9.475, 21.132], [0.268, 3.839, 21.133], [-0.789, 7.227, 21.156], [-1.974, 10.625, 21.156], [-6.285, 11.421, 21.888], [1.599, 5.792, 21.858], [-4.006, 4.69, 21.87], [-5.151, 8.081, 21.888], [-0.1, 1.894, 22.531], [-1.215, 5.282, 22.529], [-2.325, 8.655, 22.519], [-3.486, 12.04, 22.534], [3.144, 4.398, 23.227], [-2.466, 3.269, 23.208], [-3.608, 6.67, 23.216], [-4.734, 10.038, 23.232], [1.578, 2.194, 24.245], [0.46, 5.567, 24.226], [-0.666, 8.972, 24.251], [-6.314, 7.836, 24.231], [-8.694, 9.218, 24.964], [-0.804, 3.584, 24.936], [-1.968, 7.006, 24.954], [-3.078, 10.345, 24.953], [1.987, 4.168, 25.591], [0.879, 7.528, 25.57], [-4.804, 6.457, 25.609], [-5.881, 9.781, 25.606], [-1.236, 1.634, 26.314], [-2.317, 5.013, 26.288], [-3.518, 8.401, 26.333], [-4.573, 11.759, 26.336], [-7.51, 9.473, 27.385], [0.364, 3.839, 27.363], [-0.766, 7.229, 27.328], [-1.898, 10.607, 27.402], [-6.252, 11.494, 27.971], [1.626, 5.834, 28.039], [-4.013, 4.741, 27.912], [-5.168, 8.131, 28.088], [-0.088, 1.85, 28.664], [-1.183, 5.255, 28.644], [-2.349, 8.568, 28.625], [-3.45, 12.01, 28.744]]}, "structure_relaxed_in_r2scan": {"lattice_angstrom": [[4.5, 4.501, 0.0], [-9.0, 9.002, 0.0], [-5.348, 3.016, 46.772]], "species": ["As", "As", "As", "As", "As", "As", "As", "As", "Rh", "Rh", "Rh", "Rh", "Rh", "Rh", "Rh", "Rh", "As", "As", "As", "As", "Cd", "Cd", "Cd", "Cd", "Te", "Te", "Te", "Te", "Cd", "Cd", "Cd", "Cd", "Se", "Se", "Se", "Se", "Cd", "Cd", "Cd", "Cd", "Te", "Te", "Te", "Te", "Cd", "Cd", "Cd", "Cd", "Se", "Se", "Se", "Se", "Cd", "Cd", "Cd", "Cd", "Te", "Te", "Te", "Te", "Cd", "Cd", "Cd", "Cd", "Se", "Se", "Se", "Se", "Cd", "Cd", "Cd", "Cd", "Te", "Te", "Te", "Te", "Cd", "Cd", "Cd", "Cd", "Se", "Se", "Se", "Se", "Cd", "Cd", "Cd", "Te", "Cd", "Te", "Cd", "Te", "Te", "Rh", "Rh", "Rh", "Rh", "Rh", "Rh", "Rh", "Rh", "As", "As", "As", "As", "As", "As", "As", "As", "Rh", "Rh", "Rh", "Rh", "Rh", "Rh", "Rh", "Rh", "As", "As", "As", "As", "As", "As", "As", "As", "Rh", "Rh", "Rh", "Rh", "Rh", "Rh", "Rh", "Rh", "As", "As", "As", "As", "As", "As", "As", "As", "Rh", "Rh", "Rh", "Rh", "Rh", "Rh", "Rh", "Rh", "As", "As", "As", "As", "As", "As", "As", "As", "Rh", "Rh", "Rh", "Rh", "Rh", "Rh", "Rh", "Rh"], "cartesian_positions_angstrom": [[-5.151, 5.881, -17.392], [0.378, 7.086, -17.367], [-6.377, 9.346, -17.462], [1.574, 3.623, -17.458], [-3.372, 11.593, -16.149], [-2.736, 8.31, -16.093], [-0.584, 1.493, -16.131], [-1.175, 4.855, -16.064], [-3.399, 6.02, -15.623], [-4.847, 9.686, -15.656], [-2.593, 2.884, -15.534], [3.345, 3.661, -15.676], [0.606, 3.347, -15.286], [-0.877, 7.118, -15.192], [-1.616, 10.16, -15.137], [-7.649, 9.351, -15.336], [-4.931, 7.665, -14.291], [1.799, 5.221, -14.296], [-6.401, 10.94, -14.108], [-4.08, 4.296, -14.018], [-0.081, -0.111, -13.068], [-2.466, 6.696, -12.924], [-2.315, 10.788, -12.558], [-2.335, 2.619, -12.374], [0.139, 2.273, -11.136], [-4.603, 11.295, -10.988], [-0.245, 6.685, -10.967], [-4.486, 6.698, -10.848], [0.002, 0.086, -9.296], [-4.523, 8.999, -9.239], [-0.028, 8.917, -9.218], [-0.009, 4.44, -9.255], [-2.28, 9.007, -7.769], [-6.766, 9.02, -7.788], [2.246, 4.499, -7.809], [-2.257, 4.47, -7.784], [-2.25, 6.751, -6.324], [-2.25, 11.252, -6.324], [-6.75, 11.252, -6.324], [2.25, 6.751, -6.324], [0.0, 6.751, -4.631], [-4.5, 6.751, -4.631], [-4.5, 11.252, -4.631], [0.0, 2.25, -4.631], [0.0, 9.002, -2.94], [-4.5, 9.002, -2.94], [0.0, 0.0, -2.94], [0.0, 4.501, -2.94], [-2.25, 9.002, -1.47], [-6.75, 9.002, -1.47], [2.25, 4.501, -1.47], [-2.25, 4.501, -1.47], [-2.25, 6.751, 0.0], [-2.25, 11.252, 0.0], [-6.75, 11.252, 0.0], [2.25, 6.751, 0.0], [0.0, 6.751, 1.693], [-4.5, 6.751, 1.693], [-4.5, 11.252, 1.693], [0.0, 2.25, 1.693], [0.0, 9.002, 3.384], [-4.5, 9.002, 3.384], [0.0, 0.0, 3.384], [0.0, 4.501, 3.384], [-2.25, 9.002, 4.854], [-6.75, 9.002, 4.854], [2.25, 4.501, 4.854], [-2.25, 4.501, 4.854], [-2.25, 6.751, 6.324], [-2.25, 11.252, 6.324], [-6.75, 11.252, 6.324], [2.25, 6.751, 6.324], [-0.015, 6.778, 8.001], [-4.512, 6.681, 8.075], [-4.492, 11.217, 8.063], [0.022, 2.228, 7.98], [-0.03, 4.501, 9.617], [-8.877, 9.004, 9.71], [-4.522, 8.944, 9.777], [-4.466, 4.443, 9.841], [2.272, 4.84, 10.998], [-2.284, 8.739, 11.21], [-2.14, 4.074, 11.22], [-6.749, 9.079, 11.342], [2.233, 2.534, 12.077], [-2.242, 6.363, 12.404], [-2.104, 2.054, 13.178], [-4.804, 6.343, 13.65], [-3.15, 9.05, 13.846], [-4.372, 11.628, 13.774], [-6.815, 9.151, 14.362], [0.593, 3.627, 14.48], [-0.35, 7.145, 14.564], [1.8, 5.73, 15.699], [-6.242, 11.473, 15.72], [-4.051, 4.838, 15.799], [-5.015, 7.753, 15.894], [-0.948, 5.244, 16.291], [-2.384, 8.951, 16.447], [-3.459, 11.958, 16.332], [-0.081, 2.196, 16.474], [3.689, 4.5, 16.635], [-2.93, 6.687, 16.711], [-4.592, 9.906, 16.867], [-2.331, 3.355, 16.829], [-6.172, 7.758, 17.986], [-0.511, 9.016, 17.989], [1.75, 2.236, 17.986], [0.699, 5.529, 17.991], [-8.733, 9.357, 18.772], [-3.168, 10.458, 18.808], [-0.887, 3.761, 18.814], [-1.906, 7.083, 18.828], [2.014, 4.079, 19.506], [0.903, 7.472, 19.446], [-4.76, 6.34, 19.522], [-5.885, 9.699, 19.426], [-1.332, 1.71, 20.044], [-2.467, 5.099, 20.081], [-3.563, 8.428, 20.068], [-4.731, 11.839, 20.062], [-7.587, 9.468, 21.095], [0.269, 3.848, 21.111], [-0.802, 7.224, 21.134], [-1.989, 10.6, 21.122], [-6.302, 11.427, 21.848], [1.579, 5.809, 21.846], [-4.023, 4.675, 21.87], [-5.192, 8.076, 21.845], [-0.116, 1.897, 22.494], [-1.233, 5.288, 22.514], [-2.364, 8.656, 22.509], [-3.517, 12.05, 22.498], [3.142, 4.394, 23.195], [-2.46, 3.268, 23.199], [-3.625, 6.662, 23.204], [-4.741, 10.032, 23.194], [1.559, 2.229, 24.192], [0.452, 5.606, 24.192], [-0.678, 8.992, 24.204], [-6.335, 7.88, 24.183], [-8.672, 9.216, 24.897], [-0.77, 3.59, 24.891], [-1.924, 6.99, 24.889], [-3.085, 10.373, 24.897], [2.004, 4.191, 25.536], [0.898, 7.568, 25.523], [-4.803, 6.489, 25.524], [-5.891, 9.833, 25.545], [-1.212, 1.651, 26.261], [-2.298, 5.036, 26.258], [-3.492, 8.418, 26.248], [-4.579, 11.788, 26.304], [-7.481, 9.44, 27.354], [0.404, 3.819, 27.328], [-0.725, 7.194, 27.303], [-1.875, 10.606, 27.346], [-6.314, 11.544, 27.892], [1.597, 5.896, 27.919], [-4.065, 4.81, 27.806], [-5.194, 8.192, 27.933], [-0.108, 1.82, 28.611], [-1.17, 5.188, 28.624], [-2.38, 8.552, 28.532], [-3.464, 11.969, 28.729]]}}], "notes_on_the_results": {"notes": ["at electron barriers under 0.14 eV the Fermi level is inside r²SCAN's own conduction band, whose electrons may hold the barrier up", "the search could add or remove atoms at the chemical potentials given, as if from a reservoir, and the interface energy includes what that gained; had the two crystals been their only source, with pure elements left over or the alloy's proportions shifted, the same cells would give 1.03 J/m², or less if those elements reacted in turn", "along (001) this ordered alloy is a stack of pure planes, and the search tried only three of each face's four endings, so which parent compound's layer meets the contact, and a surplus of up to a plane, may come from that limit or from only a slight preference"]}, "run_times": ["structure search with the learned potential PET-MAD, 3 runs (68 to 169 atoms): 463 to 1,163 s each on 16 vCPUs (AMD EPYC).", "r²SCAN relaxation in our DFT code, 2 runs (68 to 165 atoms): 73 to 2,330 s each on 16 vCPUs (AMD EPYC, Intel Xeon).", "r²SCAN single point in our DFT code (68 atoms): 305 s on 16 vCPUs (Intel Xeon).", "r²SCAN relaxation in our DFT code (169 atoms): 418 s on 60 vCPUs (Intel Xeon).", "r²SCAN single point in our DFT code, 2 runs (165 to 169 atoms): 181 to 318 s each on 60 vCPUs (Intel Xeon)."]}